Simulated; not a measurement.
{"formula": "K2AgVSe4", "space_group": "Fddd", "property": "spin–orbit splittings at the band edges", "method": {"name": "r²SCAN with spin–orbit coupling", "program": "dft", "known_error": "In our tests on 11 semiconductors with no atom heavier than tellurium, r²SCAN's split-off energies were typically 5% under the measured ones (in Carrier and Wei, arXiv:cond-mat/0403409), while its gaps are usually too narrow, and its spin splittings have had only one test against measurement (Sakano et al., arXiv:1205.3005)."}, "notes": ["The bands, and so the gap, were made self-consistent with spin–orbit coupling, with no atom moved.", "The crystal has an inversion, which with time reversal keeps every level twofold, so no band's spins are split.", "Coordinates of k are in the reciprocal axes of the conventional cell.", "The remaining notes are on the crystal's structure and ground state.", "r²SCAN+rVV10 puts Cu's and Ag's filled d levels too high, so such a compound's gap is typically 0.6 to 1.1 eV too narrow, and can close."], "structure": {"origin_choice": 2, "cell": {"a": 5.949, "b": 13.206, "c": 22.789}, "sites": [["K", "16g", 0.125, 0.125, 0.4416], ["Ag", "8a", 0.125, 0.125, 0.125], ["V", "8b", 0.125, 0.125, 0.625], ["Se", "32h", 0.0833, 0.2708, 0.935]], "relaxed_in": "r²SCAN+rVV10", "starting_structure": "a measured one from the Crystallography Open Database"}, "values": {"r²SCAN_gap_without_the_coupling_eV": 1.23, "r²SCAN_gap_with_the_coupling_eV": 1.22, "valence_top_at": "near k = (0.49, 0.01, 0.03)", "conduction_bottom_at": "Γ", "valence_spin_splitting_meV": 0, "valence_spin_splitting_coefficient_α_eV_Å": 0, "conduction_spin_splitting_meV": 0, "conduction_spin_splitting_coefficient_α_eV_Å": 0}, "ground_state": {"method": "r²SCAN+rVV10", "program": "dft", "energy_above_hull_meV_per_atom": 0, "magnetic_order": "none"}, "notes_on_the_results": {"notes": ["Without the coupling, neither edge is a threefold level that lies clear of the other bands, so no split-off energy is given."]}, "run_times": {"this_property": ["r²SCAN single point, 2 runs (16 atoms): 18 s (20 k-points) and 39 s (120 k-points) on 4 vCPUs (AMD EPYC).", "r²SCAN single point with band energies (16 atoms, 20 k-points, bands at 42 k-points): 15 s on 16 vCPUs (AMD EPYC).", "r²SCAN single point with band energies, 2 runs (16 atoms, 20 k-points): 25 s (bands at 26 k-points) and 30 s (bands at 28 k-points) on 4 vCPUs (AMD EPYC).", "r²SCAN+SOC single point with band energies (16 atoms, 20 k-points, with a search for the band edges over many further k-points): 39 s on 16 vCPUs (AMD EPYC).", "Together these used 22 vCPU-minutes."]}}